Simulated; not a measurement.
{"formula": "La2PdAu3", "space_group": "Pmm2", "property": "orbital make-up of the electronic states", "method": {"name": "r²SCAN, with Löwdin's projections of the states", "program": "our DFT code", "known_error": "In our tests on 61 crystals, our DFT code and VASP agreed within 0.05 eV on a centre and 1 point on a share nine times in ten, but another choice of orbitals often changes a share by 10 to 60% of itself, and typically moves a centre by 0.1 eV, or by 0.3 for an early metal's d and 0.7 for a metal's p."}, "notes": ["Our DFT code projects the states on free atoms' orbitals, made orthogonal by Löwdin's method, and our own script averages over energy, so counts and shares are approximate.", "A shell's centre is the mean energy of the middle 80% of its filled states, over all its element's atoms, and its marks are the means around their 10% and 90% points. Its count includes its share of the bonds, so a formally empty shell has one too.", "Energies are from the Fermi level, and states are counted down to −12 eV, or −17 for La 5d. A shell may have gaps between its marks, so its centre is a mean and needn't be a level. Weight in a distant band can pull a mark far out, and the centre too.", "Densities of states are of both spins, and are converged to about 5%, except beside narrow peaks and in dips. Those at the Fermi level are averaged over about 0.1 eV, so beside a steep edge they take in its tail.", "The rest of the states lies in shells that aren't named, such as most elements' outer s, or in no orbital, as between the atoms. Most metals' empty p shells aren't projected on, so their neighbours' counts and shares take in part of that weight.", "The d shell of La is wide enough to take in part of the neighbours' states, so its weight in the filled states and at the Fermi level can be too high.", "The f shell of La is empty in the free atom, so its count is mixed in from other states, and its weight in the filled states and at the Fermi level depends much on the projection.", "These states are calculated without spin–orbit coupling, which would split Au 5d."], "structure": {"cell": {"a": 3.771, "b": 4.438, "c": 8.616}, "sites": [["La", "1a", 0, 0, 0], ["La", "1b", 0, 0.5, 0.4814], ["Pd", "1c", 0.5, 0, 0.3394], ["Au", "1c", 0.5, 0, 0.6509], ["Au", "1d", 0.5, 0.5, 0.1579], ["Au", "1d", 0.5, 0.5, 0.8367]], "relaxed_in": "r²SCAN", "starting_structure": "a calculated one from the Alexandria database"}, "values": {"filled_shells": {"La 5d": {"electrons_per_atom": 2.1, "centre_eV": -2.75, "lower_mark_eV": -5.8, "upper_mark_eV": -0.2}, "La 4f": {"electrons_per_atom": 0.2, "centre_eV": -2.42, "lower_mark_eV": -5.3, "upper_mark_eV": -0.2}, "Pd 4d": {"electrons_per_atom": 9.3, "centre_eV": -2.78, "lower_mark_eV": -4.8, "upper_mark_eV": -1.8}, "Au 5d": {"electrons_per_atom": 9.6, "centre_eV": -4.78, "lower_mark_eV": -5.9, "upper_mark_eV": -3.3}}, "states_at_the_fermi_level_per_eV_per_atom": 0.63, "mean_states_per_eV_per_atom_in_ranges_from_the_fermi_level": {"−1.5 to 0 eV": 0.4, "−0.3 to 0 eV": 0.59, "0 to 0.3 eV": 0.7, "0 to 1.5 eV": 0.86}, "shares_at_the_fermi_level_percent": {"La 5d": 54, "La 4f": 6, "Au 5d": 5, "Pd 4d": 4, "the rest": 32}, "states_at_the_fermi_level_per_eV_per_atom_of_its_element": {"La 5d": 1.02, "La 4f": 0.12, "Pd 4d": 0.14, "Au 5d": 0.058}}, "ground_state": {"method": "r²SCAN", "program": "our DFT code", "energy_above_hull_meV_per_atom": 22, "magnetic_order": "none"}, "notes_on_the_results": {"notes": ["Within 1.5 eV of the Fermi level the density of states, per eV and atom and averaged over about 0.1 eV, is highest (1.36) at +1.25 eV. Within 1.5 eV of the Fermi level it is lowest (0.29) at −0.90 eV."]}, "run_times": {"this_property": ["Our DFT code, r²SCAN single point with density of states (6 atoms, 320 k-points, 2,040-point k-mesh for the density of states): 31 s on 16 vCPUs (AMD EPYC)."]}}